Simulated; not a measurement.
{"formula": "Ca2NiN2", "space_group": "I4/mmm", "property": "electronic permittivity and Born charges", "method": {"name": "HSE06 perturbation theory, with the ions held, on the structure from r²SCAN, in its magnetic order and averaged over that order's domains", "program": "dft", "known_error": "In our tests of HSE06 on 15 magnetic insulators, beside four in which it gave no value or didn't finish, the electronic permittivity was typically 6% from the measured one, and no crystal's mean error was much over 10%, except in two compounds of Eu, whose values were 20 and 51% too high."}, "notes": ["The indices and the reflectance, at normal incidence, hold well below the gap and above the vibrations, and the polarisability is by Clausius and Mossotti's relation. A single permittivity is a mean over directions, and the single index and the reflectance follow from the mean electronic permittivity. The principal indices are listed lowest first, and the birefringence is their spread.", "Tensors have x along a and y in the plane of a and b, and a Born tensor is that of the atom at its site's listed position, with a row for each direction of the field.", "The structure's stability wasn't tested in HSE06.", "The remaining notes are on the crystal's structure and ground state.", "r²SCAN can choose the wrong magnetic order, or give one to a crystal that really has none."], "caution": "Some of these results are doubtful; see the notes after them.", "values": {"electronic_permittivity": 5.86, "refractive_index": 2.42, "principal_refractive_indices": [2.253, 2.253, 2.725], "birefringence": 0.472, "reflectance_below_the_gap": 0.172, "electronic_polarisability_Å3_per_formula_unit": 11.3, "electronic_permittivity_tensor": [[5.08, 0, 0], [0, 5.08, 0], [0, 0, 7.42]], "born_charges_e": [{"site": "Ca", "mean": 2.48, "tensor": [[2.46, 0, 0], [0, 2.46, 0], [0, 0, 2.52]]}, {"site": "Ni", "mean": 0.37, "tensor": [[-0.84, 0, 0], [0, -0.84, 0], [0, 0, 2.78]]}, {"site": "N", "mean": -2.66, "tensor": [[-2.04, 0, 0], [0, -2.04, 0], [0, 0, -3.91]]}]}, "structure": {"cell": {"a": 3.558, "c": 12.068}, "sites": [["Ca", "4e", 0, 0, 0.3476], ["Ni", "2a", 0, 0, 0], ["N", "4e", 0, 0, 0.1444]], "relaxed_in": "r²SCAN", "starting_structure": "a measured one from the Crystallography Open Database"}, "ground_state": {"method": "r²SCAN", "program": "dft", "energy_above_hull_meV_per_atom": 0, "magnetic_order": "antiferromagnetic"}, "notes_on_the_results": {"notes": ["Where the gap without exact exchange is narrow or closed, as it is here, HSE06's electronic permittivity can be far off.", "The remaining notes are on the crystal's structure and ground state.", "Without a U, the gap in r²SCAN of a compound with moments on an open d shell can be several times too narrow."]}, "run_times": {"this_property": ["HSE06 single point (10 atoms, 75 k-points, spin-polarised): 85 s on 16 vCPUs (AMD EPYC).", "HSE06 DFPT permittivity and Born charges with their ground state (10 atoms, 75 k-points, 144-point k-mesh for the field's response in a reduced basis, 3×3×3 k-mesh for the exact exchange in that response, spin-polarised): 32 min on 32 vCPUs (AMD EPYC).", "Together these used 17 vCPU-hours."]}}